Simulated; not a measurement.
{"property": "hyperfine couplings of a paramagnetic defect, as ESR and ENDOR would see them", "host": "4H-SiC", "formula": "SiC", "defect": "a vacancy of C next to a vacancy of Si", "symbol": "v_C–v_Si", "charge": 0, "spin_S": "1", "lies_on": "the hexagonal site of Si and the quasi-cubic site of C", "method": "Every coupling is calculated by DFT, and not measured, in the plane-wave PAW program VASP 6.6.1 (a patched build), with the tensors as in Szász, Hornos, Marsman and Gali (Phys. Rev. B 88, 075202). Each is under its method's name: the screened hybrid HSE06; DD-PBE0, an unscreened hybrid with a share of 1/ε∞ = 0.151 of exact exchange (with ε∞ from r²SCAN in our DFT code); the meta-GGA r²SCAN; or the GGA PBEsol. With less exact exchange a trapped carrier tends to spread further. The cell has 160 sites, on r²SCAN's lattice from our DFT code, with the Γ point alone, a cutoff of 400 eV and the PAW files C and Si_GW. The starting structure and the spin came from an earlier search over sites, shapes and spins, in r²SCAN and HSE06 in our DFT code. HSE06 relaxed it at that spin, aiming at forces under 0.05 eV/Å. Each method was then made self-consistent at that one structure and spin, from HSE06's orbitals. To show the one k-point's error, which is probably smaller in the hybrids, PBEsol was also run on a 2×2×2 Monkhorst–Pack mesh. The contact term includes VASP's perturbative term for the core's polarisation at C, which VASP finds with a GGA's potential in every method. It leaves out the frozen core's polarisation at Si. The calculation is scalar-relativistic, with no spin–orbit coupling, and so has no g shift and no orbital term. It has no vibrations either. Nuclear spins, moments and abundances are from EasySpin's table, after Stone (IAEA INDC(NDS)-0658 and 0650).", "lab_check": "For nuclei other than transition-metal guests' own, the method passed its check against 73 measured couplings of 45 centres: HSE06's median error in a coupling's size was 7%, with 65 within 30%. DD-PBE0's was 7%, r²SCAN's 10% and PBEsol's 19%. HSE06's median error in 16 measured quadrupole couplings' sizes was 8%, and 58 of 71 centres had the point group of their source's model. Signs weren't checked, and many of the measured values were read from abstracts or from others' tables. Another 8 measured centres have no finished calculation. The measured values were those of the axial pair on two hexagonal sites, and not of this one.", "known_error": "In tests in HSE06 on a few centres, the largest coupling of the atom with the most spin changed by up to 7% in a cell twice as large (5 centres, in SiC, AlN, Si₃N₄ and HfO₂), by up to 3% with a higher cutoff and finer grids (9 centres), and by under 1% when relaxed further (10). In the first two of those tests, weaker couplings changed by up to 11% and 6%. All of those were at the Γ point. For five more centres in smaller cells of InGaZnO₄, In₂O₃ and ZnO, three of them at a mean-value point, the higher cutoff and finer grids changed none by over 4%. In narrower gaps the spin reaches further, and the errors are larger: for Se⁺ in Si, in PBEsol, 512 sites on a mesh changed the nearest Si's coupling by about 20%, and a weaker one by over a factor of two. Each PAW file was tested on a few small radicals or free ions, against all-electron X2C in PySCF in the same functional, with the coupling's operator by our own code. Each isotope below has VASP's error in a for the worst test with s-like spin, and for the worst with pure p or d spin, whose a comes from polarisation alone, where there was such a test. Those errors are percentages of the all-electron HSE06 value, and a positive one lies on the side away from zero. With p or d spin, much of r²SCAN's and PBEsol's difference from HSE06 in a is this error in the core's treatment, so b and the atoms' spins compare the functionals more fairly. The field gradients weren't tested in that way. Quadrupole couplings of B, Zn, Ga, Ge and In may be somewhat off. Searching 61 defects again, with three times the random moves, found a lower state at 7 of their 183 stable charges (4%).", "definitions": "Couplings are for H = S·A·I, with the state's whole spin S, and include the sign of the isotope's magnetic moment. The isotropic part a is the contact term. The axial part b is half of the dipolar principal value of largest size, so an axial tensor has a + 2b along its axis and a − b across it. At g = 2, 28.0 MHz splits a line by 1 mT. Vzz is the electric field gradient's principal value of largest size, and η is |Vxx − Vyy|/|Vzz|. In the methods other than HSE06, b and Vzz are from the principal values whose axes lie nearest to HSE06's. An atom's spin is the net spin, in electrons, of all the space that is nearer to it than to any other atom, so a vacancy's is shared among its neighbours. The parts by angular momentum are those within its PAW sphere, which misses much of a diffuse orbital and can take in some of a neighbour's. Places are in Å from the defect's middle. They and the axes are in the Cartesian frame of the primitive cell below. A small v is a vacancy.", "notes": ["Another state, with Sz = 0, was relaxed too, and in HSE06 lies 0.01 eV below this one, which is too close to tell which is the ground state. That one has opposed spins, and so is a mixture of spin states, whose own energies usually lie further apart."], "structure_in_HSE06": {"in_words": "A 4-fold site of C is empty. A 4-fold site of Si is empty. The two empty sites are 1.89 Å apart.", "atoms_as_element_x_y_z_spin": ["Si -0.80 2.23 0.31 0.00", "Si -2.34 -0.42 0.30 0.00", "Si -0.80 0.46 -2.24 0.00", "C 0.78 -2.34 -0.34 0.52", "C 2.43 0.50 -0.35 0.52", "C 0.78 -0.45 2.35 0.56"]}, "spin_on_all_atoms_by_element": {"HSE06": {"C": 1.89, "Si": 0.11}, "DD-PBE0": {"C": 1.86, "Si": 0.14}, "r²SCAN": {"C": 1.9, "Si": 0.1}, "PBEsol": {"C": 1.8, "Si": 0.2}, "PBEsol on the mesh": {"C": 1.81, "Si": 0.19}}, "isotopes": {"¹³C": {"I": "1/2", "γ/2π_MHz/T": 10.708, "natural_abundance_percent": 1.07, "tests_on_radicals": {"with s-like spin": {"all_electron_a_in_HSE06_MHz": 288, "VASP's_error_percent": {"HSE06": 1, "r²SCAN": 9, "PBEsol": 5}}, "with pure p spin": {"all_electron_a_in_HSE06_MHz": 83.2, "VASP's_error_percent": {"HSE06": 5, "r²SCAN": 40, "PBEsol": 19}}, "VASP's_error_in_b_in_HSE06_percent": 3}}, "²⁹Si": {"I": "1/2", "γ/2π_MHz/T": -8.465, "natural_abundance_percent": 4.6832, "tests_on_radicals": {"with s-like spin": {"all_electron_a_in_HSE06_MHz": -416, "VASP's_error_percent": {"HSE06": 1, "r²SCAN": -5, "PBEsol": 2}}, "with pure p spin": {"all_electron_a_in_HSE06_MHz": -145, "VASP's_error_percent": {"HSE06": 3, "r²SCAN": -15, "PBEsol": 8}}, "VASP's_error_in_b_in_HSE06_percent": -1}}}, "about_the_shells": "No symmetry was imposed on the runs. The approximate point group has those of the crystal's operations that keep the nearby atoms within 0.07 Å (0.2 Å in a flexible network, if its bonds match), and the main spins and their couplings within 15%, in HSE06 or on a mesh if one was run. Spins and tensors are averaged over it, since the supercell and its k-point often have less symmetry than the defect. Where they split like nuclei by more than that, the group found is too low. A shell is the nuclei of one element that lie about as far from the defect's middle and whose principal values match within about 5% of the largest, by symmetry or by chance. Its values are their mean, and its place, neighbours and axis are those of one of them. Only the defect's own atoms, those with the most spin and the most strongly coupled are given, and none that lies nearly as close to the defect's image in the next cell. The values are for one frozen structure, whose spin can be gathered on fewer atoms than ESR finds. A real centre that hops or tunnels between like distortions shows their average, and one on another of the host's sites may differ.", "approximate_point_group": "Cs", "shells": [{"nucleus": "¹³C", "count": 3, "role": "the one with the most spin in HSE06", "place_Å": "0.78 -0.45 2.35", "neighbours": "3 Si at 1.83 Å", "spin_on_each_atom": {"HSE06": 0.532, "DD-PBE0": 0.516, "r²SCAN": 0.528, "PBEsol": 0.476, "PBEsol on the mesh": 0.48}, "spin_in_its_sphere_in_HSE06": {"s": 0.028, "p": 0.264}, "isotropic_a_MHz": {"HSE06": 68.5, "DD-PBE0": 63.3, "r²SCAN": 84.1, "PBEsol": 54.9, "PBEsol on the mesh": 55.5}, "core's_part_of_a_in_HSE06_MHz": -26.0, "axial_b_MHz": {"HSE06": 23.0, "DD-PBE0": 22.4, "r²SCAN": 23.5, "PBEsol": 20.0, "PBEsol on the mesh": 20.2}, "principal_values_in_HSE06_MHz": [114, 45.8, 45.2], "axis_of_b_in_HSE06": "-0.02 0.01 1.00"}, {"nucleus": "²⁹Si", "count": 2, "place_Å": "2.31 0.43 2.82", "from_the_nearest_atom_with_the_most_spin_Å": 1.83, "neighbours": "4 C at 1.83 to 1.91 Å", "spin_on_each_atom": {"HSE06": 0.006, "DD-PBE0": 0.008, "r²SCAN": 0.004, "PBEsol": 0.011, "PBEsol on the mesh": 0.011}, "spin_in_its_sphere_in_HSE06": {"s": -0.003, "p": -0.005, "d": 0.008}, "isotropic_a_MHz": {"HSE06": 12.5, "DD-PBE0": 11.3, "r²SCAN": 12.1, "PBEsol": 9.42, "PBEsol on the mesh": 9.07}, "axial_b_MHz": {"HSE06": -0.32, "DD-PBE0": -0.33, "r²SCAN": -0.29, "PBEsol": -0.31, "PBEsol on the mesh": -0.3}, "principal_values_in_HSE06_MHz": [13.0, 12.6, 11.8], "axis_of_b_in_HSE06": "0.87 0.39 -0.31"}, {"nucleus": "²⁹Si", "count": 2, "place_Å": "3.84 -0.46 0.32", "from_the_nearest_atom_with_the_most_spin_Å": 1.83, "neighbours": "4 C at 1.83 to 1.91 Å", "spin_on_each_atom": {"HSE06": 0.002, "DD-PBE0": 0.004, "r²SCAN": 0.001, "PBEsol": 0.008, "PBEsol on the mesh": 0.008}, "spin_in_its_sphere_in_HSE06": {"s": -0.003, "p": -0.005, "d": 0.007}, "isotropic_a_MHz": {"HSE06": 12.5, "DD-PBE0": 11.3, "r²SCAN": 12.1, "PBEsol": 9.23, "PBEsol on the mesh": 9.33}, "axial_b_MHz": {"HSE06": 0.14, "DD-PBE0": 0.12, "r²SCAN": 0.13, "PBEsol": 0.03, "PBEsol on the mesh": 0.03}, "principal_values_in_HSE06_MHz": [12.8, 12.4, 12.3], "axis_of_b_in_HSE06": "0.96 0.27 -0.12"}, {"nucleus": "²⁹Si", "count": 1, "place_Å": "-0.75 0.43 2.82", "from_the_nearest_atom_with_the_most_spin_Å": 1.83, "neighbours": "4 C at 1.83 to 1.90 Å", "spin_on_each_atom": {"HSE06": 0.015, "DD-PBE0": 0.017, "r²SCAN": 0.012, "PBEsol": 0.019, "PBEsol on the mesh": 0.019}, "spin_in_its_sphere_in_HSE06": {"s": -0.002, "p": -0.004, "d": 0.01}, "isotropic_a_MHz": {"HSE06": 11.3, "DD-PBE0": 10.0, "r²SCAN": 11.0, "PBEsol": 7.77, "PBEsol on the mesh": 7.23}, "axial_b_MHz": {"HSE06": -0.52, "DD-PBE0": -0.5, "r²SCAN": -0.48, "PBEsol": -0.41, "PBEsol on the mesh": -0.45}, "principal_values_in_HSE06_MHz": [12.3, 11.3, 10.2]}, {"nucleus": "¹³C", "count": 1, "place_Å": "-0.77 0.45 4.72", "from_the_nearest_atom_with_the_most_spin_Å": 2.98, "neighbours": "4 Si at 1.88 to 1.90 Å", "spin_on_each_atom": {"HSE06": 0.029, "DD-PBE0": 0.03, "r²SCAN": 0.03, "PBEsol": 0.032, "PBEsol on the mesh": 0.032}, "spin_in_its_sphere_in_HSE06": {"s": 0.003, "p": 0.015}, "isotropic_a_MHz": {"HSE06": 7.87, "DD-PBE0": 7.64, "r²SCAN": 8.86, "PBEsol": 7.32, "PBEsol on the mesh": 7.13}, "core's_part_of_a_in_HSE06_MHz": -1.44, "axial_b_MHz": {"HSE06": 1.58, "DD-PBE0": 1.6, "r²SCAN": 1.65, "PBEsol": 1.63, "PBEsol on the mesh": 1.64}, "principal_values_in_HSE06_MHz": [11.0, 6.33, 6.26], "axis_of_b_in_HSE06": "-0.28 0.16 0.94"}, {"nucleus": "²⁹Si", "count": 2, "place_Å": "0.78 -2.21 -2.17", "from_the_nearest_atom_with_the_most_spin_Å": 1.83, "neighbours": "4 C at 1.83 to 1.90 Å", "spin_on_each_atom": {"HSE06": 0.009, "DD-PBE0": 0.011, "r²SCAN": 0.007, "PBEsol": 0.014, "PBEsol on the mesh": 0.014}, "spin_in_its_sphere_in_HSE06": {"s": -0.002, "p": -0.004, "d": 0.009}, "isotropic_a_MHz": {"HSE06": 9.65, "DD-PBE0": 8.47, "r²SCAN": 9.1, "PBEsol": 6.33, "PBEsol on the mesh": 7.14}, "axial_b_MHz": {"HSE06": -0.38, "DD-PBE0": -0.38, "r²SCAN": -0.37, "PBEsol": -0.34, "PBEsol on the mesh": -0.36}, "principal_values_in_HSE06_MHz": [10.3, 9.72, 8.88]}, {"nucleus": "²⁹Si", "count": 2, "place_Å": "2.30 2.19 0.32", "from_the_nearest_atom_with_the_most_spin_Å": 1.83, "neighbours": "4 C at 1.83 to 1.91 Å", "spin_on_each_atom": {"HSE06": 0.011, "DD-PBE0": 0.012, "r²SCAN": 0.009, "PBEsol": 0.016, "PBEsol on the mesh": 0.015}, "spin_in_its_sphere_in_HSE06": {"s": -0.002, "p": -0.004, "d": 0.009}, "isotropic_a_MHz": {"HSE06": 9.3, "DD-PBE0": 8.09, "r²SCAN": 8.72, "PBEsol": 5.88, "PBEsol on the mesh": 6.17}, "axial_b_MHz": {"HSE06": -0.55, "DD-PBE0": -0.55, "r²SCAN": -0.53, "PBEsol": -0.5, "PBEsol on the mesh": -0.48}, "principal_values_in_HSE06_MHz": [10.2, 9.49, 8.2], "axis_of_b_in_HSE06": "-0.40 0.76 0.52"}, {"nucleus": "¹³C", "count": 2, "place_Å": "2.32 0.45 4.73", "from_the_nearest_atom_with_the_most_spin_Å": 2.97, "neighbours": "4 Si at 1.88 to 1.91 Å", "spin_on_each_atom": {"HSE06": 0.027, "DD-PBE0": 0.029, "r²SCAN": 0.029, "PBEsol": 0.032, "PBEsol on the mesh": 0.03}, "spin_in_its_sphere_in_HSE06": {"s": 0.002, "p": 0.015}, "isotropic_a_MHz": {"HSE06": 6.46, "DD-PBE0": 6.27, "r²SCAN": 7.47, "PBEsol": 5.99, "PBEsol on the mesh": 5.74}, "core's_part_of_a_in_HSE06_MHz": -1.45, "axial_b_MHz": {"HSE06": 1.55, "DD-PBE0": 1.59, "r²SCAN": 1.65, "PBEsol": 1.7, "PBEsol on the mesh": 1.59}, "principal_values_in_HSE06_MHz": [9.55, 4.97, 4.85], "axis_of_b_in_HSE06": "0.28 0.15 0.95"}], "zero_field_splitting": {"about": "It's for H = D(Sz² − S(S+1)/3) + E(Sx² − Sy²), and has only the electrons' magnetic dipole interaction, in one spin-polarised determinant. That leaves out spin–orbit coupling, which matters beside heavier atoms, or where two spins share one atom or a diatomic. It isn't corrected for spin contamination, which can change it by tens of per cent. A D or an E under about 150 MHz can be wholly the supercell's, and where E is near D/3, D's sign means little. Unless symmetry makes it zero, a small E beside a large D is rough, and is given only as a bound. It missed its check against 8 measured centres in diamond, SiC and h-BN: HSE06's median error in D's size was 42%, with 6 too large, and PBEsol's was 23%.", "D_MHz": {"HSE06": 1896, "DD-PBE0": 1787, "r²SCAN": 1954, "PBEsol": 1620}, "size_of_E_MHz": {"HSE06": 62, "DD-PBE0": 56, "r²SCAN": 77, "PBEsol": 50}, "axis_in_HSE06": "0.82 -0.47 0.31"}, "agreement_between_methods": {"about": "Each is against HSE06. The overlap is 1 − Σ|s − s′|/Σ(|s| + |s′|) over all atoms, and is 1 where their spins are the same. The counts and the mean are over the shells above that have a principal value of 5 MHz or more in HSE06, and the mean is of the changes' sizes, in the principal value whose axis lies nearest to that of HSE06's largest.", "DD-PBE0": {"overlap_of_the_atoms'_spins": 0.98, "shells_with_the_same_sign_of_a": "8 of 8", "same_strongest_shell": true, "mean_change_in_the_largest_principal_value_percent": 8}, "r²SCAN": {"overlap_of_the_atoms'_spins": 0.98, "shells_with_the_same_sign_of_a": "8 of 8", "same_strongest_shell": true, "mean_change_in_the_largest_principal_value_percent": 7}, "PBEsol": {"overlap_of_the_atoms'_spins": 0.92, "shells_with_the_same_sign_of_a": "8 of 8", "same_strongest_shell": true, "mean_change_in_the_largest_principal_value_percent": 22}}, "host_crystal": {"space_group": "P6_3mc", "primitive_cell_Å": ["3.0779 0.0000 0.0000", "-1.5390 2.6655 0.0000", "0.0000 0.0000 10.0772"], "supercell_matrix": [[0, 4, 0], [2, -1, -1], [-5, -2, 0]], "nearest_image_Å": 12.3}, "run_times": ["a rough start in PBEsol or PBEsol+U, an HSE06 relaxation, and the couplings in HSE06 and then in the three other methods, and in PBEsol on a mesh, in VASP (158 atoms): 2,117 s on 16 vCPUs (Intel Xeon).", "a rough start in PBEsol or PBEsol+U and an HSE06 relaxation of the other state, in VASP (158 atoms): 1,694 s on 16 vCPUs (AMD EPYC)."]}